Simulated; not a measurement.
{"formula": "CuI", "space_group": "P-3m1", "property": "refractive index and optical absorption", "method": {"name": "r²SCAN+rVV10 by independent particles, moved to HSE06's gap, without excitons, local fields, phonons or spin–orbit coupling", "program": "dft", "known_error": "In our tests on 54 crystals with direct gaps over 1.2 eV, it missed the refractive index measured below the gap by 3% on average, while Abbe numbers were about a quarter too high, and absorption near the edge was often only half the measured."}, "notes": ["Local fields would lower the index and the absorption most for light polarised perpendicular to its layers. In our tests on four layered semiconductors, that index less the one within the layers was 0.2 to 0.6 too high, so a large birefringence may be half the real one, and a small one many times too small or of the wrong sign. If p, d or f levels of I form a band edge, spin–orbit coupling mixes them, which can shrink the spread between polarisations.", "The onsets share the error of HSE06's gap. In our tests on 80 compounds of Cu or Ag, HSE06 missed the measured gap by 0.35 eV on average, and was usually too narrow.", "The remaining notes are on the crystal's structure and ground state.", "r²SCAN binds monovalent Cu in halides too weakly against divalent Cu and the metal, by 0.3 to 0.5 eV for each Cu atom in our tests against measurement. So it makes the real CuCl, CuBr and CuI unstable, and halides with less Cu too stable.", "r²SCAN+rVV10 puts Cu's and Ag's filled d levels too high, so such a compound's gap is typically 1 to 2 eV too narrow, and can close.", "With spin–orbit coupling a gap in r²SCAN+rVV10 is usually too narrow, so it needn't be nearer the real one than the gap without."], "caution": "Some of these results are doubtful; see the notes after them.", "values": {"refractive_index_at_long_wavelengths": 2.32, "electronic_permittivity": 5.39, "refractive_index_at_589_nm": 2.43, "refractive_index_at_589_nm_by_polarisation": {"across c": 2.4, "along c": 2.49}, "birefringence_at_long_wavelengths": 0.071, "birefringence_at_589_nm": 0.082, "abbe_number": 16, "onset_of_direct_absorption_at_1_per_μm_eV": 3.04, "onset_above_band_gap_eV": 0.09, "onset_of_direct_absorption_at_10_per_μm_eV": 3.95, "direct_absorption_at_589_nm_per_μm": 0, "efficiency_of_an_ideal_solar_cell_0.5_μm_thick_by_direct_absorption_percent": 4.1}, "measured": ["Measured on CuI (zincblende, F-43m): electronic permittivity 5.5.", "Measured on CuI (F-43m): refractive index 2.321 (at 632.8 nm).", "Measured on CuI (marshite, F-43m): refractive index 2.346 (at 589 nm, natural crystal).", "Measured on CuI (F-43m): refractive index 2.346 (at 589 nm, 298 K).", "Measured on CuI (marshite, zincblende, F-43m): refractive index 2.385 (at 535 nm).", "Measured on CuI (phase not stated): refractive index 2.346 (at 589 nm, cubic form)."], "structure": {"cell": {"a": 4.095, "c": 7.211}, "sites": [["Cu", "2d", "1/3", "2/3", 0.0927], ["I", "2d", "1/3", "2/3", 0.7356]], "relaxed_in": "r²SCAN+rVV10", "starting_structure": "a calculated one from the Open Quantum Materials Database"}, "ground_state": {"method": "r²SCAN+rVV10", "program": "dft", "energy_above_hull_meV_per_atom": 13, "magnetic_order": "none"}, "notes_on_the_results": {"notes": ["Every transition is moved up by 0.86 eV, which makes the least direct gap 2.95 eV, as in HSE06. That is also its band gap.", "The transition across r²SCAN+rVV10's least direct gap, at Γ, is allowed: its Kane energy 2|p|²/m is 2.22 eV, as a mean over polarisations (3.3 across c and 0.00 along c). That is summed over the 2 transitions within about 0.03 eV of the lowest.", "Some polarisation reaches 1 per μm at 2.99 eV, and at 3.23 eV all of them do, a spread of 0.24 eV. By axis, it is first reached at 2.99 eV across c and 3.23 eV along c.", "Up to 10 eV, the mean ε₂, smoothed, has peaks of 6.5 at 5.3 eV, 7.3 at 6.2 eV and 12 at 7.9 eV.", "Sunlight (AM1.5G) offers 2.2 mA/cm² above the band gap of 2.95 eV, of which a film 500 nm thick on a mirror, with no reflection at its front, absorbs 1.7. With only the radiative loss of a perfect absorber with that gap, a film's efficiency would be 4.1%.", "Spin–orbit coupling, which is left out, narrows the least direct gap by 0.31 eV, and may move the onsets by as much. The Abbe number would be lower, with the edge so near to blue light. A solar cell's efficiency could be far from this one."]}, "run_times": {"this_property": ["HSE06 single point with band energies (4 atoms, 144 k-points, bands at 1 k-point): 17 s on 16 vCPUs (AMD EPYC).", "r²SCAN+rVV10 single point with independent-particle optics, 2 runs (4 atoms, 196 k-points): 12 s (1 k-point for the optics, 8 empty bands) and 3.1 min (20 empty bands) on 4 vCPUs (AMD EPYC).", "Together these used 18 vCPU-minutes."]}}